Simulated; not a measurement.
{"formula": "C20H22CuN4O8", "space_group": "P-1", "property": "band gap", "method": {"name": "HSE06, without phonons or spin–orbit coupling", "program": "dft", "known_error": "In our tests on nine magnetic oxides of copper, HSE06's gap was always wider than the measured one, by 1.4 eV on average."}, "notes": ["Excitations within a partly filled d shell can absorb light far below this gap.", "Coordinates of k are in the reciprocal axes of the conventional cell.", "The remaining notes are on the crystal's structure and ground state.", "r²SCAN binds monovalent Cu in oxides too weakly against divalent Cu and the metal, by about 0.1 eV for each Cu atom in our test against measurement. So it makes Cu₂O unstable against CuO and Cu, though the real one is stable.", "r²SCAN+rVV10 can choose the wrong magnetic order, or give one to a crystal that really has none."], "caution": "The crystal's structure or ground state is in some doubt; see the notes after the results.", "values": {"band_gap_eV": 3.31, "gap_type": "direct", "valence_top_at": "zone-boundary point k = (0.5, 0, 0)", "conduction_bottom_at": "zone-boundary point k = (0.5, 0, 0)", "least_direct_gap_eV": 3.31, "sizes_of_the_largest_moments_within_atomic_spheres_μB": {"Cu": 0.77}}, "structure": {"cell": {"a": 6.289, "b": 6.577, "c": 12.033, "alpha": 96.29, "beta": 96.24, "gamma": 103.34}, "sites": [["N", "2i", 0.2353, 0.1173, 0.1261], ["N", "2i", 0.4288, 0.7487, 0.7879], ["H", "2i", -0.0126, 0.6483, 0.4085], ["H", "2i", 0.049, 0.6267, 0.9176], ["H", "2i", 0.0813, 0.0515, 0.2719], ["H", "2i", 0.1313, 0.7306, 0.6115], ["H", "2i", 0.1881, 0.6944, 0.0445], ["H", "2i", 0.1539, 0.2801, 0.8412], ["H", "2i", 0.2103, 0.2001, 0.4697], ["H", "2i", 0.2659, 0.6718, 0.7771], ["H", "2i", 0.3786, 0.2204, 0.8468], ["H", "2i", 0.3562, 0.2723, 0.6723], ["H", "2i", 0.4992, 0.2255, 0.0327], ["Cu", "1a", 0, 0, 0], ["C", "2i", 0.1631, 0.6818, 0.4361], ["C", "2i", 0.2113, 0.6195, 0.2329], ["C", "2i", 0.2319, 0.1169, 0.2396], ["C", "2i", 0.2446, 0.7269, 0.5498], ["C", "2i", 0.3046, 0.6772, 0.3548], ["C", "2i", 0.3864, 0.2317, 0.4962], ["C", "2i", 0.4422, 0.2007, 0.2955], ["C", "2i", 0.4418, 0.2004, 0.1121], ["C", "2i", 0.4713, 0.7657, 0.5857], ["C", "2i", 0.4683, 0.2737, 0.6098], ["O", "2i", 0.0052, 0.5351, 0.2084], ["O", "2i", 0.1158, 0.7447, 0.9787], ["O", "2i", 0.2244, 0.1672, 0.8571], ["O", "2i", 0.3368, 0.6567, 0.1589]], "relaxed_in": "r²SCAN+rVV10", "starting_structure": "a measured one from the Crystallography Open Database"}, "ground_state": {"method": "r²SCAN+rVV10", "program": "dft", "energy_above_hull_meV_per_atom": 159, "band_gap_eV": 1.7, "magnetic_order": "ferromagnetic", "kind_of_order_is_decided_in_this_method": false}, "notes_on_the_results": {"notes": ["Both edges belong to the minority spin.", "The conduction bands are as low at the zone-boundary point k = (0.5, −0.5, 0), to within 0.01 eV.", "The remaining notes are on the crystal's structure and ground state.", "Its volume ends 6% smaller than in the measured structure from which it began. The calculation leaves out thermal and zero-point expansion.", "The magnetic order is undecided, since the lowest states are too close to rank with confidence."]}, "run_times": {"this_property": ["HSE06 single point with band energies (55 atoms, 18 k-points, bands at 6 k-points, spin-polarised): 43 s on 16 vCPUs (AMD EPYC)."]}}